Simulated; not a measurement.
{"formula": "K2Zn3O4", "space_group": "C2/c", "property": "elastic stiffness", "method": {"name": "r²SCAN, from the stresses under strains of about 1% with the atoms relaxed, at 0 K", "program": "dft", "known_error": "In our tests of r²SCAN on semiconductors and insulators without moments, the bulk modulus was typically 6% from the measured one (167 crystals), and the shear modulus 4%, mostly too high (57)."}, "notes": ["The constants are the independent ones, in Voigt's notation, with x along a and y in the plane of a and b.", "The first three moduli are a polycrystal's, as Hill's means of Reuss's and Voigt's bounds, and they give the sound speeds and the Debye temperature. The hydrostatic bulk modulus is a single crystal's, in the limit of zero pressure. The minimum conductivity is Cahill's estimate of what vibrations alone would carry in the same solid fully disordered, at high temperature, and isn't the crystal's.", "An elastically stable crystal can still have unstable vibrations.", "The remaining notes are on the crystal's structure and ground state.", "The gap of an oxide of Zn, Cd, In or tetravalent Sn in r²SCAN is often half the real one."], "structure": {"cell": {"a": 14.745, "b": 6.359, "c": 5.707, "beta": 102.75}, "sites": [["K", "8f", 0.1185, 0.1218, 0.4875], ["Zn", "4e", 0, 0.5188, 0.25], ["Zn", "8f", 0.1914, 0.3829, 0.0853], ["O", "8f", 0.0584, 0.3221, 0.0436], ["O", "8f", 0.2363, 0.376, 0.7833]], "relaxed_in": "r²SCAN", "starting_structure": "a calculated one from the Materials Project"}, "values": {"bulk_modulus_GPa": 60.5, "shear_modulus_GPa": 30.0, "young_modulus_GPa": 77.1, "poisson_ratio": 0.29, "elastically_stable": true, "elastic_constants_GPa": {"C11": 91.5, "C12": 30.8, "C13": 39.4, "C22": 98.8, "C23": 52.5, "C33": 119, "C44": 36.4, "C55": 23.7, "C66": 31.3, "C15": -2.2, "C25": -2.6, "C35": -2.5, "C46": 7.7}, "density_g_per_cm3": 4.31, "hydrostatic_bulk_modulus_GPa": 59.3, "bulk_modulus_bounds_GPa": [59.3, 61.6], "shear_modulus_bounds_GPa": [29.2, 30.7], "universal_anisotropy_index": 0.3, "bulk_over_shear_modulus": 2.02, "young_moduli_along_x_y_z_GPa": [76.0, 73.3, 84.6], "linear_compressibilities_along_x_y_z_per_TPa": [7.51, 6.09, 3.26], "longitudinal_sound_speed_km_per_s": 4.83, "transverse_sound_speed_km_per_s": 2.64, "mean_sound_speed_km_per_s": 2.94, "debye_temperature_K": 359, "minimum_lattice_thermal_conductivity_W_per_m_K": 0.95}, "ground_state": {"method": "r²SCAN", "program": "dft", "energy_above_hull_meV_per_atom": 0, "magnetic_order": "none"}, "run_times": {"this_property": ["r²SCAN relaxation in a fixed cell for the elastic constants, 9 runs (18 atoms, 75 k-points): from 11 s (2 steps) to 24 s (5 steps) on 16 vCPUs (AMD EPYC), summing to 2.7 min."]}}